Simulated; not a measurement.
{"formula": "HfRuZn11", "space_group": "C2/m", "property": "Mössbauer parameters", "of": {"nucleus": "99Ru"}, "method": {"name": "r²SCAN", "program": "dft", "known_error": "In our tests its isomer shifts missed 11 measured ones by 0.06 mm/s on average, of a range of 1.9."}, "notes": ["The parameters are for atoms at rest. Velocities are for the γ ray of 89.4 keV. The coupling is eQVzz, for the excited level's tabulated quadrupole moment Q of +231 mb (Stone, IAEA, INDC(NDS)-0833, 2021).", "The isomer shift is against Ru metal, from the density at the nucleus by a straight line that is fitted to the measured shifts of 11 sites. Four of those are complex ions, which we calculated in salts of our own choice. We haven't compared this nucleus's calculated couplings with measured ones.", "Spin–orbit coupling is left out, which can move the gradients at and beside Hf. In our tests it moved some heavy elements' by next to nothing, and Bi's in Bi₂Se₃ by over half."], "structure": {"cell": {"a": 5.077, "b": 12.462, "c": 6.449, "beta": 111.34}, "sites": [["Hf", "2a", 0, 0, 0], ["Ru", "2c", 0, 0, 0.5], ["Zn", "2d", 0, 0.5, 0.5], ["Zn", "4e", 0.25, 0.25, 0], ["Zn", "8j", 0.1052, 0.394, 0.2109], ["Zn", "8j", 0.1572, 0.1727, 0.3525]], "relaxed_in": "r²SCAN", "starting_structure": "a calculated one from the Alexandria database"}, "values": {"sites": {"Ru": {"isomer_shift_mm_per_s": -0.43, "quadrupole_coupling_mm_per_s": 0.23, "Vzz_1e21_V_per_m2": 2.95, "asymmetry": 0.32, "Vzz_axis": "at 40° to its shortest bond (to Zn)"}}}, "ground_state": {"method": "r²SCAN", "program": "dft", "energy_above_hull_meV_per_atom": 72, "magnetic_order": "none"}, "notes_on_the_results": {"notes": ["By Löwdin's projections, Ru's d orbitals hold 8.04 electrons, and dxy + dx²−y² − (dxz + dyz)/2 − dz² is +0.14, with z along the axis of Vzz. These counts move charge from anions to cations, so they compare only between sites with like neighbours, and to about 0.03 electron. A positive imbalance makes Vzz more positive, but uneven p orbitals, which aren't counted, often outweigh it."]}, "run_times": {"this_property": ["r²SCAN single point with electric field gradients, 2 runs (13 atoms): 26 s (480 k-points) and 31 s (1,120 k-points) on 16 vCPUs.", "r²SCAN single point (13 atoms, 480 k-points): 24 s on 16 vCPUs (AMD EPYC).", "Together these used 22 vCPU-minutes."]}}